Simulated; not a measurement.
{"formula": "TiVO4", "space_group": "Cm", "property": "piezoelectric response", "method": {"name": "r²SCAN+U (U = 1.4 eV on Ti and 1 eV on V), from the Berry phases and stresses of strained cells, the Born charges and the vibrations at Γ, at 0 K, with those charges from Berry phases, and with the electronic permittivity in HSE06, in its magnetic order", "program": "dft", "known_error": "In our tests of r²SCAN on three crystals like wurtzite, d₃₃ was 2 to 20% from the measured one, and a soft crystal's coefficients, or those whose electrons' and atoms' parts largely cancel, can be much further off; none of those tests was on a magnet."}, "notes": ["Perturbation theory here doesn't take r²SCAN with spin, so the electronic permittivity, on which k² and g rest in part, is HSE06's. In our tests HSE06's electronic permittivity was 5% below the measured one in MnO, and 7 to 25% below PBEsol+U's in four oxides.", "The coefficients are the independent ones of one domain, in Voigt's notation, with x along a and y in the plane of a and b. e is for a held strain, and d for a free crystal. Both change sign in the inverted crystal.", "The remaining notes are on the crystal's structure and ground state.", "r²SCAN+U can choose the wrong magnetic order, or give one to a crystal that really has none.", "A U can give moments to a compound with one d electron that really has none, as it does the metal SrVO₃, and VO₂, whose ions really pair."], "caution": "Some of these results are doubtful; see the notes after them.", "structure": {"cell": {"a": 10.226, "b": 3.829, "c": 3.694, "beta": 110.49}, "sites": [["Ti", "2a", 0, 0, 0], ["V", "2a", 0.263, 0, 0.7097], ["O", "2a", 0.0526, 0, 0.5463], ["O", "2a", 0.223, 0, 0.214], ["O", "2a", 0.4612, 0, 0.9515], ["O", "2a", 0.8012, 0, 0.7953]], "relaxed_in": "r²SCAN+U (U = 1.4 eV on Ti and 1 eV on V)", "starting_structure": "a calculated one from the Materials Project"}, "values": {"largest_longitudinal_e_C_per_m2": 1.36, "largest_longitudinal_d_pC_per_N": 7.8, "largest_shear_d_pC_per_N": 18.7, "size_of_hydrostatic_d_pC_per_N": 4.6, "largest_longitudinal_g_mV_m_per_N": 33.3, "largest_thickness_coupling_k2_percent": 1.8, "largest_shear_thickness_coupling_k2_percent": 4.8, "largest_clamped_film_e31f_C_per_m2": 0.89, "largest_harvesting_figure_GPa": 3.5, "e_C_per_m2": {"e11": 0.17, "e12": -0.43, "e13": -0.12, "e15": -0.11, "e24": -0.23, "e26": -0.64, "e31": -0.55, "e32": -1.07, "e33": -1.36, "e35": 0.08}, "d_pC_per_N": {"d11": 2.4, "d12": -1.7, "d13": -0.8, "d15": -0.9, "d24": -5.7, "d26": -17.9, "d31": 1.6, "d32": -2.3, "d33": -3.9, "d35": 1.0}, "elastic_constants_GPa": {"C11": 201, "C12": 106, "C13": 156, "C22": 333, "C23": 123, "C33": 341, "C44": 61.2, "C55": 76.5, "C66": 37.7, "C15": -18.0, "C25": 1.6, "C35": -9.6, "C46": -6.5}}, "ground_state": {"method": "r²SCAN+U", "program": "dft", "energy_above_hull_meV_per_atom": 28, "magnetic_order": "ferromagnetic"}, "notes_on_the_results": {"notes": ["Those differ slightly, which adds to the error of any difference between the runs, and can by itself fail a check.", "The longitudinal e is largest in size along (x, y, z) = (−0.02, 0.00, 1.00), at −1.36 C/m². Of that, +0.06 comes from the electrons with the atoms held, and −1.42 from the atoms' shifts, to which the vibration at 516 cm⁻¹ (89% O, by kinetic energy) gives −1.15.", "A plate's most nearly longitudinal thickness vibration has a coupling k² of up to 1.8%, with the plate's normal along (x, y, z) = (0.44, 0.66, 0.61). Along it, the static permittivity with the cell held is 29.1, and the stiffness against stretching is 259 GPa. A shear thickness vibration's k² is up to 4.8%, with the normal along b. Its motion is along (x, y, z) = (0.97, 0.00, 0.24), with an e of 0.67 C/m² in size and a stiffness at zero field of 36.1 GPa. The static permittivity along that normal is 28.2.", "In a film that its substrate holds in the plane, the transverse coefficient e₃₁,f, which is the charge on its faces for a stretch in the plane, is up to 0.89 C/m² in size, with the film's normal along (x, y, z) = (0.50, 0.87, 0.00). With that normal, e₃₁,f is +0.89 C/m² for a stretch along (x, y, z) = (0.86, −0.50, 0.11), against +0.40 for one across that. Of the +0.89, −0.08 comes from the electrons with the atoms held, and +0.97 from the atoms' shifts, to which the vibration at 174 cm⁻¹ (55% Ti, 29% V and 16% O, by kinetic energy) gives +1.52. The harvesting figure e₃₁,f²/ε is up to 3.5 GPa, with the normal along (x, y, z) = (0.54, 0.84, 0.00), where e₃₁,f is 0.88 C/m² in size and the film's relative permittivity is 25.1.", "In size, the largest longitudinal d is 7.8 pC/N, along (x, y, z) = (0.49, 0.83, 0.26). The largest voltage coefficient g of a plate with electrodes on its faces, which is d over the free crystal's permittivity, both along its normal, is 33.3 mV m/N, along (x, y, z) = (0.57, 0.80, 0.16). The largest shear coefficient of any cut is 18.7 pC/N in size, with the field along b, and the shear in a plane that contains the field. The hydrostatic coefficient, which is the polarisation that an equal pressure on all sides gives, is 4.6 pC/N in size.", "For comparison, the crystal was relaxed again and calculated wholly in PBEsol, with a U of 2.4 eV on V. Its volume there is 0.9% smaller. Its gap on the k-mesh is then 0.85 eV. That gives a largest longitudinal e of 1.21 C/m² and d of 10.5 pC/N. That relaxation, and any run in PBEsol with phonons or Berry phases, count in this record's times, but not in its values.", "The remaining notes are on the crystal's structure and ground state.", "Another structure of this formula, one from Alexandria in space group C2/m, lies 23 meV per atom below the crystal."]}, "run_times": {"this_property": ["r²SCAN+U finite-difference Γ-point phonons with their ground state (6 atoms, 336 k-points, spin-polarised): 5.0 min on 16 vCPUs (AMD EPYC).", "r²SCAN+U single point with Berry-phase polarisation, 25 runs (6 atoms, 10×10×10 k-mesh, spin-polarised): 39 to 83 s each on 16 vCPUs, summing to 24 min.", "HSE06 single point (6 atoms, 120 k-points, spin-polarised): 15 min on 16 vCPUs (AMD EPYC).", "HSE06 DFPT permittivity and Born charges with their ground state (6 atoms, 120 k-points, further k-points of its own for the field's response, spin-polarised): 2.2 min on 16 vCPUs (AMD EPYC).", "r²SCAN+U single point with Berry-phase polarisation, 5 runs (6 atoms, 9×9×9 k-mesh, spin-polarised): 39 to 44 s each on 4 vCPUs (AMD EPYC), summing to 3.5 min.", "r²SCAN+U single point with Berry-phase polarisation, 4 runs (6 atoms, 9×9×9 k-mesh, spin-polarised): 24 to 25 s each on 16 vCPUs (AMD EPYC), summing to 97 s.", "PBEsol+U single point, 6 runs (6 atoms, spin-polarised): from 5 s (75 k-points, light settings) to 22 s (576 k-points) on 4 vCPUs (AMD EPYC), summing to 71 s.", "PBEsol+U search for the lowest filling of the orbitals, 2 runs (6 atoms, 32 k-points, spin-polarised, light settings): 3 to 11 s each on 4 vCPUs (AMD EPYC).", "PBEsol+U relaxation (6 atoms, 256 k-points, spin-polarised, 7 steps): 26 s on 4 vCPUs (AMD EPYC).", "PBEsol+U single point with band energies (6 atoms, 540 k-points, bands at 433 k-points, spin-polarised): 41 s on 16 vCPUs (AMD EPYC).", "PBEsol+U single point with band energies, 2 runs (6 atoms, 540 k-points, spin-polarised): 17 s (bands at 15 k-points) and 18 s (bands at 32 k-points) on 4 vCPUs (AMD EPYC).", "PBEsol+U DFPT Γ-point phonons, permittivity and Born charges with their ground state (6 atoms, 336 k-points, 384-point k-mesh for the field's response in a reduced basis, 1,120-point k-mesh for the sum of the electric susceptibility, spin-polarised): 4.0 min on 16 vCPUs (AMD EPYC).", "PBEsol+U single point with Berry-phase polarisation, 5 runs (6 atoms, 9×9×9 k-mesh, spin-polarised): 23 to 32 s each on 4 vCPUs (AMD EPYC), summing to 2.3 min.", "PBEsol+U single point with Berry-phase polarisation, 4 runs (6 atoms, 9×9×9 k-mesh, spin-polarised): 15 to 19 s each on 16 vCPUs (AMD EPYC), summing to 69 s.", "Together these used 15 vCPU-hours."]}}